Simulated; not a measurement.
{"formula": "Zr4V2In3C3", "space_group": "C2/c", "property": "magnetic ground state among collinear orders", "method": {"name": "r²SCAN", "program": "dft", "known_error": "On metals of V to Ni other than oxides and halides in our tests, it told rightly whether a magnet has a net moment or is an antiferromagnet in 82 of 96, made strong magnets' net moments 14% too large on average, and gave moments to 13 of 22 that have no magnetic order. Its competing phases and elements may have used any of our builds. Put on one zero, their energies agreed within 0.13 meV per atom in nine of ten, but about one magnetic run in fifty ended in another state."}, "structure": {"cell": {"a": 9.733, "b": 5.623, "c": 14.87, "beta": 102.71}, "sites": [["Zr", "8f", 0.1132, 0.0785, 0.0869], ["Zr", "8f", 0.218, 0.0855, 0.413], ["V", "8f", 0.062, 0.4147, 0.9305], ["In", "4e", 0, 0.8876, 0.25], ["In", "8f", 0.153, 0.4295, 0.2482], ["C", "4c", 0.25, 0.25, 0], ["C", "8f", 0.0785, 0.2641, 0.5001]], "relaxed_in": "r²SCAN", "starting_structure": "a calculated one from the Open Quantum Materials Database"}, "values": {"magnetic_order": "none", "kind_of_order_is_decided_in_this_method": true, "net_moment_μB_per_formula_unit": 0.0}, "ground_state": {"method": "r²SCAN", "program": "dft", "energy_above_hull_meV_per_atom": 51}, "notes_on_the_results": {"notes": ["No lower state came from starting with parallel or opposed spins. The first, coarse run had moments, which died in the relaxation."]}}